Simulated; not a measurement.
{"title": "Selective deposition: MoOCl₄ [tetrachlorooxomolybdenum] on a layer of the inhibitor pyridine on bare Mo(110)", "layer": {"each_molecule_binds_by": "pyridine → C₅H₄N* + ½ H₂", "molecules_in_the_full_cell": 7, "molecules_per_nm2": 4.6, "note": "The layer is taken as given here, whether or not it would form and last at a process's temperature."}, "notation": "A star marks what is bound to the surface, and an inhibitor's group is written as its formula in square brackets.", "series": [{"series": "Selective deposition: MoOCl₄ [tetrachlorooxomolybdenum] on a layer of pyridine on each surface", "what_changes": "the surface"}, {"series": "Selective deposition: each precursor on a layer of pyridine on bare Mo(110)", "what_changes": "the precursor"}, {"series": "Selective deposition: MoOCl₄ [tetrachlorooxomolybdenum] on a layer of each inhibitor on bare Mo(110)", "what_changes": "the inhibitor"}], "method": {"slab": "The slab was cut from the bulk crystal, with 4 atomic layers. The lowest 2 are held at the bulk's places. Its pattern was then repeated in a wider cell. Learned potentials proposed the layer's packing. For this record DFT relaxed all but the 44 held atoms of the slab's 158 (Mo₈₈C₃₅H₂₈N₇), in a periodic cell of 12.96 by 13.34 Å at 117° (1.54 nm²) that is 27.5 Å high. Those atoms and that height are the full layer's.", "dft": "Plane-wave PAW DFT, with a cutoff of 540 eV (around which the plane waves fade out), a 2×2 mesh of k-points shifted from Γ by 0.5 and 0.5 of a step, Gaussian smearing of 0.2 eV and a dipole correction. Each gas is one molecule in a box, at the same cutoff. Structures were converged on r²SCAN+rVV10's own forces, to 0.05 eV/Å, or at worst 0.1, unless a doubt says otherwise, by our optimiser, in which a learned potential only chooses the next point. Each energy is then a single point with a search for lower electronic states, magnetic ones included. The values in optB88-vdW and rev-vdW-DF2 are such single points on r²SCAN+rVV10's structures, and not those methods' own minima or saddles.", "search": "The structures were proposed by the potential PET-MAD (PET-MAD-S 1.6, learned from r²SCAN without spin), with D3(BJ) added. For binding, the whole precursor was dropped on the layer from up to 32 starts, and the lowest were briefly annealed with the layer. A reaction's own start counts as bound too, unless the potential's way in to it has a hump that would hinder it. A lower start behind such a hump is noted, or listed as a reaction if it binds by over 1.8 eV. Each search's energies count from the lowest, in DFT, of a few forms of the layer alone, among them any lower one that it had itself made. These reactions were searched, unless a note says otherwise: the sort that is fastest on the clean face and up to two others, at the roomiest places that the layer leaves, and the likeliest of a few sorts of attack on the inhibitor. For each, the precursor was lowered into the layer from up to 32 starts, held with its bonds half made, and annealed. The lowest structures were climbed to saddles, or scanned along those bonds. Where the top was low, the precursor was also drawn back out by stages, to look for a higher point on its way in. DFT then converged the best path's top and its products, but didn't follow the path between them. A saddle has a negative curvature in DFT along the reacting bonds, and may have soft unstable motions besides. Where none was reached, the top is a structure that springs held, without the springs' energy, which can lie above or below the true saddle. Where the way in has a top too, the values are for the one whose free energy at 500 K is estimated to be higher, and each rate takes whichever is higher by its own method and temperature. A second learned potential also annealed some of the best structures, and its structure is used where DFT found that clearly lower. A lower pose or path, or another reaction altogether, may exist.", "warnings": "The optimiser's points go through the program's interface for dynamics, which can warn of a trajectory's energy whenever the search jumps to an unrelated structure. A real change of electronic state at a given structure shows against its single point, and is then listed as a doubt.", "states": "All of these are r²SCAN+rVV10's, unless a key names another method. An atom's number is its place in the cell, and a bonded neighbour is any atom within about 1.3 times the sum of the covalent radii, which at a saddle can be a mere contact. Energies count from the surface before the step, with any arriving gas far away. Atoms' moments are Hirshfeld's. The dipole is the whole cell's, and is positive where its positive end is on top. The room above a site is the mean distance to the inhibitors' nearest heavy atom from points 1.5, 3 and 4.5 Å above it, each counted up to 6 Å. Positions are those of the precursor and the atoms that hold it, with the vacuum along +z.", "rates": "Rates are by transition-state theory, from each named method's energies on r²SCAN+rVV10's structures, with a value for each temperature. The spread is the range of the methods' logarithms. rev-vdW-DF2 and optB88-vdW are close kin, so their agreement shows little. Gases are ideal, with their translation, rigid rotation, symmetry number and spin. Vibrations from the clean face are r²SCAN+rVV10's harmonic ones for the same sort of state without the inhibitor, so they leave out any entropy that crowding takes. Estimated vibrations come from a rule of ours, which turns a gas's rigid motions into soft vibrations and is fitted to calculated ones, so their prefactors are only typical ones. On 919 calculated states, most of them outside that fit, it misses the free energy's thermal part by 12% on average (about 13-fold in a rate at 280 °C), and by far more with bulky ligands, so it's shifted to match a like calculated state where there is one. Every site is taken to cover 0.2 nm², to match the calculated one, to ignore its neighbours and to trap each molecule that strikes it while it's empty. Desorption follows from that by detailed balance. “At once” marks a constant over kT/h, about 10¹³ s⁻¹, where this theory fails and no spread is given. A reaction's rate is how fast an unreacted site is converted for good, if that were its only reaction. A product can fall back until its by-product leaves, or until a further step uses it up, which is assumed to take a second. Only the time that a site spends unreacted is counted, so a rate can exceed that step's. The rate includes the wait for a molecule, so it can't exceed the collisions, and methods that all reach that limit may still differ on the barrier. Tunnelling, other conformers and a weakly bound molecule's free gliding are left out, so the spread isn't the whole error. These are single steps on an ideal face, and not rates of growth. An unbonded top on the way in has a loose molecule's estimate, plus 0.14 eV at 500 K, which is the mean excess of six such tops' own vibrations on oxides."}, "known_errors": ["This method's transition states missed our check against measurements: r²SCAN+rVV10 put 18 of 19, mostly of small molecules on silicon and metals, lower against the gas than experiments do, and was off by 0.38 eV on average (76% of their mean size, or 3.7 decades in a rate at 250 °C), and rev-vdW-DF2 by 0.30 eV (59%). A second check judged r²SCAN+rVV10's mean errors by pass marks that we fixed beforehand. Its measurements are mostly of small molecules, and its desorptions mostly of weakly bound ones, near 200 K. The 55 free-energy barriers to desorption from metals were 22% off, mostly too high, which passes, but is no better than guessing one value for all (rev-vdW-DF2 was 30% off, mostly too low, and misses). Without Au and Ag r²SCAN+rVV10's error is 32%, which would miss. The 31 on bare oxides and graphite were 18% off, which passes (rev-vdW-DF2 was 29% off, and misses). The 20 prefactors of desorption were 1.5 decades off, mostly too high, which only just passes, but is no better than guessing one value for all. The 16 free-energy barriers to a first reaction on metals were 26% off, mostly too low, which misses (rev-vdW-DF2 was 26% off, mostly too low, and misses). The 14 free-energy barriers to a layer's decomposition on metals were 51% off, mostly too high, which misses, and is no better than guessing one value for all (rev-vdW-DF2 was 50% off, and misses). The worst was four times too high, in a perfect layer that left its fragments no free site, and 3 more layers gave no value. The 10 chances that a precursor reacts at a collision were 4.2 decades off, too high in 8, which misses, and is no better than guessing one value for all (rev-vdW-DF2 was 4.0 decades off, too high in 8, and misses). About half of those references are our estimates from the dose that saturates a face, whereas the calculation is for its best site. The 12 chances that H₂ or CH₄ reacts at a collision with a metal were 1.6 decades off, too high in 12, which passes (rev-vdW-DF2 was 1.0 decades off, too high in 10, and passes). The 43 full layers' densities were 27% off, which misses. On metals the outcome was right for 42 of 43 molecules that react on heating, and 18 of 27 that leave whole, which misses. Another 5 of its slowest cases hadn't ended. No rate was checked for a precursor of Mo, Ru or Hf, on a native oxide, or for any precursor on a layer.", "The layer is one packing in a small periodic cell, on an ideal slab, and a missing molecule repeats in every cell. A real layer has a range of gaps, and boundaries and dirt, and can spread aside to make room. A co-reactant can also change it, as by hydrolysing a silane's remaining ligands. So these numbers don't say whether a real film grows. No barrier in a layer has been checked against a measurement.", "Forty cases on layers were searched again, from another seed and with twice the effort. In r²SCAN+rVV10, 76 bound states moved by 0.06 eV on average (5% of the binding), and three were lower by 0.2 to 0.9 eV. 126 reactions' tops moved by 0.15 eV (13% of their mean distance from the gas's level): 12 were lower by 0.2 to 1.3 eV, and 14 higher by 0.2 to 1.0. So the fastest rate at 250 °C moved over a hundredfold on 17 of 75 faces. Both searches share their potentials and their rules for sites, and can miss the same path.", "Outside the rates, energies are electronic ones, extrapolated to no smearing, with no zero-point, thermal or entropy terms and no spin–orbit coupling. They hold for this slab and coverage, and the slab's size wasn't varied for this case.", "These are calculated steps on ideal slabs, and no forecast of whether or where a film grows, even where the methods agree. A rule that we built on such steps called 22 of 50 published cases of selective deposition rightly (44%), where always saying “no selectivity” gets 25."], "on_the_full_layer": {"the_layer_alone": {"room_above_the_roomiest_site_Å": 2.0, "work_function_eV": 2.59, "dipole_e_Å": 1.92}, "binding": {"doubts": ["Some of these results are doubtful; see the notes after them."], "value": {"quantity": "adsorption energy of the whole precursor, which is negative where it binds", "eV": {"r²SCAN+rVV10": -2.85, "optB88-vdW": -2.68, "rev-vdW-DF2": -2.4}, "agreement": "The slab's 3 methods with dispersion agree on the sign, and span 0.45 eV, or 16% of r²SCAN+rVV10's value."}, "held_by": "the charge that it has traded with the surface, with no bond or hydrogen bond, going by distances", "shortest_distances_Å": {"its Mo to an inhibitor's H": 3.03}, "height_of_its_Mo_above_the_undisturbed_layer's_highest_heavy_atom_Å": 1.8, "bader_charge_of_the_bound_molecule_e": -0.91, "notes_on_the_results": {"doubts": ["The bound precursor is partly or wholly an ion, with no bond to the face or the layer. Such ions repel, so this binding holds only for about one to a cell, and doesn't show that they would fill the sites. No hybrid checked that transfer of charge, which semilocal functionals tend to overstate."]}}, "reactions": [{"sort": "scission of its Mo–Cl bond", "equation": "MoOCl₄ → MoOCl₃* + Cl*"}], "not_searched": ["No further reaction was searched, since in the learned potential the precursor reacts freely with the face itself."], "note_on_the_rates": "They have each molecule wait as the bound ion, whose coverage isn't known. For the gas meeting an empty site, which is an upper limit, the fastest has a log10 rate of 4.2 per site per second at 250 °C in r²SCAN+rVV10.", "rates": {"celsius": [250, 400, 550], "gas_pressure_Pa": 10, "log10_collisions_with_a_site_per_second": [4.2, 4.1, 4.1], "the_whole_molecule": {"vibrations": "estimated", "entropy_of_adsorption_J_per_mol_K_at_400_C_and_1_bar": -166, "desorption": {"log10_prefactor_per_second_at_400_C": 16.6, "arrhenius_activation_energy_eV_at_400_C": {"r²SCAN+rVV10": 2.71, "rev-vdW-DF2": 2.25, "optB88-vdW": 2.53}, "log10_rate_constant_per_second": {"r²SCAN+rVV10": [-9.5, -3.7, 0.0], "rev-vdW-DF2": [-5.1, -0.3, 2.8], "optB88-vdW": [-7.9, -2.4, 1.0], "spread": [4.4, 3.4, 2.8]}}, "log10_share_of_sites_taken_if_it_did_not_react": {"r²SCAN+rVV10": [0.0, 0.0, 0.0], "rev-vdW-DF2": [0.0, 0.0, 0.0], "optB88-vdW": [0.0, 0.0, 0.0], "spread": [0.0, 0.0, 0.0]}}, "reactions": [{"equation": "MoOCl₄ → MoOCl₃* + Cl*"}]}}, "on_the_layer_with_one_molecule_missing": {"the_layer_alone": {"room_above_the_roomiest_site_Å": 1.8, "work_function_eV": 2.67, "dipole_e_Å": 1.86}, "binding": {"notes_on_the_results": {"doubts": ["No sound bound state of the whole precursor was found, but a pose reacted as DFT relaxed it."]}}, "reactions": [{"sort": "scission of its Mo–Cl bond", "equation": "MoOCl₄ → MoOCl₃* + Cl*"}, {"sort": "the reaction of a pose as DFT relaxed it", "equation": "MoOCl₄ → its products* (Mo–Cl parted)", "outcome": "A pose that the learned potential had reached from the gas, with springs keeping the precursor whole, reacted as DFT relaxed it. No barrier before that pose was searched for.", "doubts": ["Some of these results are doubtful; see the notes after them."], "values": [{"quantity": "reaction energy with all the products on the surface, from the layer and the gas apart", "eV": {"r²SCAN+rVV10": -2.84, "optB88-vdW": -2.55, "rev-vdW-DF2": -2.3}, "agreement": "The slab's 3 methods with dispersion agree on the sign, and span 0.54 eV, or 19% of r²SCAN+rVV10's value."}], "states": [{"state": "the products on the surface", "energy_eV": -2.84, "height_of_its_Mo_above_the_undisturbed_layer's_highest_heavy_atom_Å": 1.4, "bonded_neighbours_Å": {"Mo149": "O150 1.68, Cl152 2.31, Cl154 2.33, Cl151 2.34"}, "bader_charges_e": {"Mo149": 1.97}, "moments_muB": {"cell": 1.76, "Mo149": 1.42}, "work_function_eV": 4.31, "dipole_e_Å": 0.46}], "notes_on_the_results": {"doubts": ["Its product has a MoOCl₃ with no bond to the face or the layer. Whether that would stay wasn't calculated."]}}], "not_searched": ["No further reaction was searched, since in the learned potential the precursor reacts freely with the face itself."], "rates": {"celsius": [250, 400, 550], "gas_pressure_Pa": 10, "log10_collisions_with_a_site_per_second": [4.2, 4.1, 4.1], "reactions": [{"equation": "MoOCl₄ → MoOCl₃* + Cl*"}, {"equation": "MoOCl₄ → its products* (Mo–Cl parted)", "note": "No barrier was found on the path to its product. By r²SCAN+rVV10 at 550 °C its product mostly falls back, so its rate rests on the assumed further step, and would be higher if that is quicker.", "vibrations": "estimated", "log10_rate_per_site_per_second_if_it_were_the_only_reaction": {"r²SCAN+rVV10": [4.2, 4.1, 3.1], "rev-vdW-DF2": [4.2, 2.7, -0.2], "optB88-vdW": [4.2, 4.0, 1.3], "spread": [0.0, 1.4, 3.3]}}]}}, "run_times": ["annealing of the layer with the learned potential PET-MAD and D3(BJ), 2 runs (148 to 158 atoms): 539 to 1,586 s each on 16 vCPUs (AMD EPYC).", "search for the precursor's poses on the layer with the learned potential PET-MAD and D3(BJ), 2 runs (154 to 164 atoms): 811 to 1,013 s each on 16 vCPUs (AMD EPYC).", "search for the precursor's reaction in the layer with the learned potential PET-MAD and D3(BJ), 2 runs (154 to 164 atoms): 2,250 to 3,361 s each on 16 vCPUs (AMD EPYC).", "r²SCAN+rVV10 relaxation of a molecule in the DFT code, with the learned potential PET-MAD choosing the steps (6 atoms): 19 s on 8 vCPUs (AMD EPYC).", "r²SCAN+rVV10 single point of a molecule in the DFT code, with a search for lower electronic states (6 atoms): 23 s on 8 vCPUs (AMD EPYC).", "r²SCAN+rVV10 relaxation, with the learned potential PET-MAD choosing the steps, 10 runs (148 to 164 atoms): 112 to 1,360 s each on 16 vCPUs (AMD EPYC, Intel Xeon).", "anneals by molecular dynamics, and relaxations with a learned potential, and not DFT, 4 runs (154 to 164 atoms): 138 to 182 s each on one shared H100.", "r²SCAN+rVV10 single point, with a search for lower electronic states, 9 runs (148 to 164 atoms): 1,099 to 3,556 s each on 16 vCPUs (AMD EPYC, Intel Xeon).", "r²SCAN+rVV10 relaxation, with the learned potential PET-MAD choosing the steps, 4 runs (154 to 164 atoms): 474 to 1,054 s each on 32 vCPUs (AMD EPYC).", "r²SCAN+rVV10 single point, with a search for lower electronic states, 6 runs (154 to 164 atoms): 429 to 1,157 s each on 32 vCPUs (AMD EPYC, Intel Xeon).", "r²SCAN+rVV10 held relaxation, with the learned potential PET-MAD choosing the steps (164 atoms): 659 s on 16 vCPUs (Intel Xeon).", "r²SCAN+rVV10 held relaxation, with the learned potential PET-MAD choosing the steps (164 atoms): 639 s on 32 vCPUs (AMD EPYC).", "rev-vdW-DF2 single point, with a search for lower electronic states, 3 runs (148 to 164 atoms): 573 to 2,592 s each on 16 vCPUs (AMD EPYC, Intel Xeon).", "optB88-vdW single point, with a search for lower electronic states, 3 runs (148 to 164 atoms): 713 to 2,403 s each on 16 vCPUs (AMD EPYC, Intel Xeon).", "rev-vdW-DF2 single point of a molecule in the DFT code, with a search for lower electronic states (6 atoms): 56 s on 8 vCPUs (Intel Xeon).", "optB88-vdW single point of a molecule in the DFT code, with a search for lower electronic states (6 atoms): 19 s on 8 vCPUs (AMD EPYC).", "rev-vdW-DF2 single point, with a search for lower electronic states, 5 runs (154 to 164 atoms): 273 to 899 s each on 32 vCPUs (AMD EPYC, Intel Xeon).", "optB88-vdW single point, with a search for lower electronic states, 5 runs (154 to 164 atoms): 263 to 462 s each on 32 vCPUs (AMD EPYC, Intel Xeon).", "r²SCAN+rVV10 search for a saddle in the DFT code, with the learned potential PET-MAD choosing the steps, 2 runs (154 atoms): 1,139 to 3,404 s each on 16 vCPUs (Intel Xeon).", "r²SCAN+rVV10 search for a saddle in the DFT code, with the learned potential PET-MAD choosing the steps (154 atoms): 4,434 s on 32 vCPUs (Intel Xeon)."]}